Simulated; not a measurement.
{"formula": "LaMgPt4", "space_group": "F-43m", "property": "Bader charges", "method": {"name": "r²SCAN, with Bader's analysis of the density", "program": "our DFT code", "known_error": "In our tests on over 100 crystals, our DFT code's and VASP's mean charges of an element differed by 0.01 e in the median, and by about 0.3 e at most, in perchlorates, where our DFT code's match a calculation with all the electrons."}, "notes": ["A Bader charge is not an oxidation state: in a salt it's usually smaller, and in an alloy it also counts how the atoms share the space.", "Our own script averages the atoms' charges, and gives any maximum of the density on a bond between two like atoms of a non-metal or metalloid to those atoms.", "Electrons between the atoms, as in an electride, count as an atom's unless the density has a maximum there.", "The values leave out spin–orbit coupling."], "caution": "The crystal's structure or ground state is in some doubt; see the notes after the results.", "structure": {"cell": {"a": 7.652}, "sites": [["La", "4a", 0, 0, 0], ["Mg", "4c", 0.25, 0.25, 0.25], ["Pt", "16e", 0.624, 0.624, 0.624]], "relaxed_in": "r²SCAN", "starting_structure": "a calculated one from the Alexandria database"}, "values": {"mean_charges_e": {"La": 1.58, "Mg": 1.54, "Pt": -0.78}, "mean_basin_volumes_Å3": {"La": 19.5, "Mg": 7.2, "Pt": 21.3}}, "ground_state": {"method": "r²SCAN", "program": "our DFT code", "energy_above_hull_meV_per_atom": 22, "magnetic_order": "none"}, "notes_on_the_results": {"notes": ["The remaining notes are on the crystal's structure and ground state.", "Spin–orbit coupling takes the ground state's density of states at the Fermi level from 0.40 to 0.56 per eV per atom. So large a change may come from a sharp peak, and is then unreliable."]}, "run_times": {"this_property": ["Our DFT code, r²SCAN single point with Bader charges (6 atoms, 9×9×9 k-mesh): 13 s on 4 vCPUs (AMD EPYC)."]}}